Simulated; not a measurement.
{"formula": "Cs2Tl3InBr6", "space_group": "C2/m", "property": "orbital make-up of the electronic states", "method": {"name": "r²SCAN+rVV10, with Löwdin's projections of the states", "program": "our DFT code", "known_error": "In our tests on 61 crystals, our DFT code and VASP agreed within 0.05 eV on a centre and 1 point on a share nine times in ten, but another choice of orbitals often changes a share by 10 to 60% of itself, and typically moves a centre by 0.1 eV, or by 0.3 for an early metal's d and 0.7 for a metal's p."}, "notes": ["Our DFT code projects the states on free atoms' orbitals, made orthogonal by Löwdin's method, and our own script averages over energy, so counts and shares are approximate.", "A shell's centre is the mean energy of the middle 80% of its filled states, over all its element's atoms, and its marks are the means around their 10% and 90% points. Its count includes its share of the bonds, so a formally empty shell has one too.", "Energies are from the valence-band top, and states are counted down to −17 eV. A shell may have gaps between its marks, so its centre is a mean and needn't be a level. Weight in a distant band can pull a mark far out, and the centre too.", "The shares of the highest filled and the lowest empty state are means over any states that are degenerate with them. Those within 0.3 eV can differ, since a flatter band nearby can outweigh that state.", "The rest of the states lies in shells that aren't named, such as most elements' outer s, or in no orbital, as between the atoms. Most metals' empty p shells aren't projected on, so their neighbours' counts and shares take in part of that weight.", "The empty d shell of Cs isn't projected on, so the other atoms' shares take in part of that weight.", "These states are calculated without spin–orbit coupling, which would split Br 4p, Cs 5p, In 5p and Tl 6p.", "The remaining notes are on the crystal's structure and ground state.", "Without spin–orbit coupling, the gap in r²SCAN+rVV10 of a halide of Tl or Pb is typically about 10% too narrow.", "With spin–orbit coupling a gap in r²SCAN+rVV10 is usually too narrow, so it needn't be nearer the real one than the gap without."], "values": {"filled_shells": {"Cs 5p": {"electrons_per_atom": 6.0, "centre_eV": -7.69, "lower_mark_eV": -7.8, "upper_mark_eV": -7.5}, "Tl 6s": {"electrons_per_atom": 2.0, "centre_eV": -3.98, "lower_mark_eV": -4.9, "upper_mark_eV": -0.8}, "Tl 6p": {"electrons_per_atom": 0.8, "centre_eV": null, "lower_mark_eV": null, "upper_mark_eV": -1.8}, "In 5s": {"electrons_per_atom": 1.9, "centre_eV": -2.44, "lower_mark_eV": -4.0, "upper_mark_eV": -0.2}, "In 5p": {"electrons_per_atom": 0.8, "centre_eV": null, "lower_mark_eV": null, "upper_mark_eV": -1.6}, "Br 4p": {"electrons_per_atom": 5.5, "centre_eV": -1.95, "lower_mark_eV": -3.3, "upper_mark_eV": -1.0}}, "shares_within_0.3_eV_of_the_valence_band_top_percent": {"Br 4p": 55, "In 5s": 34, "Tl 6s": 7, "Tl 6p": 3, "the rest": 1}, "shares_within_0.3_eV_of_the_conduction_band_bottom_percent": {"Tl 6p": 44, "In 5p": 38, "Br 4p": 4, "the rest": 13}, "shares_of_the_highest_filled_state_percent": {"Br 4p": 56, "In 5s": 33, "Tl 6s": 9, "Tl 6p": 1, "the rest": 1}, "shares_of_the_lowest_empty_state_percent": {"Tl 6p": 46, "In 5p": 39, "Br 4p": 2, "the rest": 13}}, "structure": {"cell": {"a": 20.833, "b": 4.809, "c": 9.622, "beta": 102.33}, "sites": [["Cs", "4i", 0.3355, 0, 0.1809], ["Tl", "2a", 0, 0, 0], ["Tl", "4i", 0.3314, 0, 0.6735], ["In", "2c", 0, 0, 0.5], ["Br", "4i", 0.1607, 0, 0.0858], ["Br", "4i", 0.1612, 0, 0.5519], ["Br", "4i", 0.4915, 0, 0.7443]], "relaxed_in": "r²SCAN+rVV10", "starting_structure": "a calculated one from the Alexandria database"}, "ground_state": {"method": "r²SCAN+rVV10", "program": "our DFT code", "energy_above_hull_meV_per_atom": 62, "magnetic_order": "none"}, "notes_on_the_results": {"notes": ["Part of Tl 6p lies far down, among the s bands, which pull its lower mark down to −14.2 eV, and can pull its centre too, which comes out at −4.04 eV, so neither is given as a value.", "Part of In 5p lies far down, among the s bands, which pull its lower mark down to −14.2 eV, and can pull its centre too, which comes out at −3.70 eV, so neither is given as a value.", "The highest energy at which Cs 5p holds most of the states is −7.55 eV, and the next band begins 2.60 eV above that."]}, "run_times": {"this_property": ["Our DFT code, r²SCAN+rVV10 single point with density of states (12 atoms, 108 k-points, 864-point k-mesh for the density of states): 79 s on 16 vCPUs (Intel Xeon)."]}}